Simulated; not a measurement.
{"title": "Selective deposition: Hf(NMe₂)₄ [tetrakis(dimethylamido)hafnium] on a layer of the inhibitor aniline on bare Rh(111)", "layer": {"each_molecule_binds_by": "aniline → C₆H₆N* + ½ H₂", "molecules_in_the_full_cell": 3, "molecules_per_nm2": 3.0, "note": "The layer is taken as given here, whether or not it would form and last at a process's temperature."}, "notation": "A star marks what is bound to the surface, and an inhibitor's group is written as its formula in square brackets.", "series": [{"series": "Selective deposition: Hf(NMe₂)₄ [tetrakis(dimethylamido)hafnium] on a layer of aniline on each surface", "what_changes": "the surface"}, {"series": "Selective deposition: each precursor on a layer of aniline on bare Rh(111)", "what_changes": "the precursor"}, {"series": "Selective deposition: Hf(NMe₂)₄ [tetrakis(dimethylamido)hafnium] on a layer of each inhibitor on bare Rh(111)", "what_changes": "the inhibitor"}], "method": {"slab": "The slab was cut from the bulk crystal, with 4 atomic layers. The lowest 2 are held at the bulk's places. Learned potentials proposed the layer's packing. For this record DFT relaxed all but the 32 held atoms of the slab's 103 (Rh₆₄C₁₈H₁₈N₃), in a periodic cell of 10.71 by 10.71 Å at 120° (0.99 nm²) that is 30 Å high. Those atoms and that height are the full layer's.", "dft": "Plane-wave PAW DFT, with a cutoff of 510 eV (around which the plane waves fade out), a 2×2 mesh of k-points shifted from Γ by 0.5 and 0.5 of a step, Gaussian smearing of 0.2 eV and a dipole correction. Each gas is one molecule in a box, at the same cutoff. Structures were converged on r²SCAN+rVV10's own forces, to 0.05 eV/Å, or at worst 0.1, unless a doubt says otherwise, by our optimiser, in which a learned potential only chooses the next point. Each energy is then a single point with a search for lower electronic states, magnetic ones included. That search keeps the slab's magnetic order. The values in optB88-vdW and rev-vdW-DF2 are such single points on r²SCAN+rVV10's structures, and not those methods' own minima or saddles.", "search": "The structures were proposed by the potential PET-MAD (PET-MAD-S 1.6, learned from r²SCAN without spin), with D3(BJ) added. For binding, the whole precursor was dropped on the layer from up to 32 starts, and the lowest were briefly annealed with the layer. A reaction's own start counts as bound too, unless the potential's way in to it has a hump that would hinder it. A lower start behind such a hump is noted, or listed as a reaction if it binds by over 1.8 eV. Each search's energies count from the lowest, in DFT, of a few forms of the layer alone, among them any lower one that it had itself made. These reactions were searched, unless a note says otherwise: the sort that is fastest on the clean face and up to two others, at the roomiest places that the layer leaves, and the likeliest of a few sorts of attack on the inhibitor. For each, the precursor was lowered into the layer from up to 32 starts, held with its bonds half made, and annealed. The lowest structures were climbed to saddles, or scanned along those bonds. Where the top was low, the precursor was also drawn back out by stages, to look for a higher point on its way in. DFT then converged the best path's top and its products, but didn't follow the path between them. A saddle has a negative curvature in DFT along the reacting bonds, and may have soft unstable motions besides. Where none was reached, the top is a structure that springs held, without the springs' energy, which can lie above or below the true saddle. Where the way in has a top too, the values are for the one whose free energy at 500 K is estimated to be higher, and each rate takes whichever is higher by its own method and temperature. A second learned potential also annealed some of the best structures, and its structure is used where DFT found that clearly lower. A lower pose or path, or another reaction altogether, may exist.", "states": "All of these are r²SCAN+rVV10's, unless a key names another method. An atom's number is its place in the cell, and a bonded neighbour is any atom within about 1.3 times the sum of the covalent radii, which at a saddle can be a mere contact. Energies count from the surface before the step, with any arriving gas far away. Atoms' moments are Hirshfeld's. The dipole is the whole cell's, and is positive where its positive end is on top. The room above a site is the mean distance to the inhibitors' nearest heavy atom from points 1.5, 3 and 4.5 Å above it, each counted up to 6 Å. Positions are those of the precursor and the atoms that hold it, with the vacuum along +z.", "rates": "Rates are by transition-state theory, from each named method's energies on r²SCAN+rVV10's structures, with a value for each temperature. The spread is the range of the methods' logarithms. rev-vdW-DF2 and optB88-vdW are close kin, so their agreement shows little. Gases are ideal, with their translation, rigid rotation, symmetry number and spin. Estimated vibrations come from a rule of ours, which turns a gas's rigid motions into soft vibrations and is fitted to calculated ones, so their prefactors are only typical ones. On 919 calculated states, most of them outside that fit, it misses the free energy's thermal part by 12% on average (about 13-fold in a rate at 280 °C), and by far more with bulky ligands, so it's shifted to match a like calculated state where there is one. For a bulky precursor that is bonded or reacting on an insulator's layer, that shift instead comes from fits of ours to how tightly its structure is held, made on about 4,000 calculated states. With each face left out in turn, they miss those states' thermal part by 5% on average (about threefold in a rate at 250 °C). They're less sure in the most crowded states, and at a top that is no saddle. On a conductor's layer the same fits are used, and are less sure, since they were made on insulators. They're corrected there by half of their mean miss on the clean face, for that precursor or else for others. Every site is taken to cover 0.2 nm², to match the calculated one, to ignore its neighbours and to trap each molecule that strikes it while it's empty. Desorption follows from that by detailed balance. “At once” marks a constant over kT/h, about 10¹³ s⁻¹, where this theory fails and no spread is given. A reaction's rate is how fast an unreacted site is converted for good, if that were its only reaction. A product can fall back until its by-product leaves, or until a further step uses it up, which is assumed to take a second. Only the time that a site spends unreacted is counted, so a rate can exceed that step's. An H atom that splits off an arriving molecule on a metal is assumed not to return. The rate includes the wait for a molecule, so it can't exceed the collisions, and methods that all reach that limit may still differ on the barrier. Tunnelling, other conformers and a weakly bound molecule's free gliding are left out, so the spread isn't the whole error. These are single steps on an ideal face, and not rates of growth."}, "known_errors": ["This method's transition states missed our check against measurements: r²SCAN+rVV10 put 18 of 19, mostly of small molecules on silicon and metals, lower against the gas than experiments do, and was off by 0.38 eV on average (76% of their mean size, or 3.7 decades in a rate at 250 °C), and rev-vdW-DF2 by 0.30 eV (59%). A second check judged r²SCAN+rVV10's mean errors by pass marks that we fixed beforehand. Its measurements are mostly of small molecules, and its desorptions mostly of weakly bound ones, near 200 K. The 55 free-energy barriers to desorption from metals were 22% off, mostly too high, which passes, but is no better than guessing one value for all (rev-vdW-DF2 was 30% off, mostly too low, and misses). Without Au and Ag r²SCAN+rVV10's error is 32%, which would miss. The 31 on bare oxides and graphite were 18% off, which passes (rev-vdW-DF2 was 29% off, and misses). The 20 prefactors of desorption were 1.5 decades off, mostly too high, which only just passes, but is no better than guessing one value for all. The 16 free-energy barriers to a first reaction on metals were 26% off, mostly too low, which misses (rev-vdW-DF2 was 26% off, mostly too low, and misses). The 14 free-energy barriers to a layer's decomposition on metals were 51% off, mostly too high, which misses, and is no better than guessing one value for all (rev-vdW-DF2 was 50% off, and misses). The worst was four times too high, in a perfect layer that left its fragments no free site, and 3 more layers gave no value. The 10 chances that a precursor reacts at a collision were 4.2 decades off, too high in 8, which misses, and is no better than guessing one value for all (rev-vdW-DF2 was 4.0 decades off, too high in 8, and misses). About half of those references are our estimates from the dose that saturates a face, whereas the calculation is for its best site. The 12 chances that H₂ or CH₄ reacts at a collision with a metal were 1.6 decades off, too high in 12, which passes (rev-vdW-DF2 was 1.0 decades off, too high in 10, and passes). The 43 full layers' densities were 27% off, which misses. On metals the outcome was right for 42 of 43 molecules that react on heating, and 18 of 27 that leave whole, which misses. Another 5 of its slowest cases hadn't ended. No rate was checked for a precursor of Mo, Ru or Hf, on a native oxide, or for any precursor on a layer.", "The layer is one packing in a small periodic cell, on an ideal slab, and a missing molecule repeats in every cell. A real layer has a range of gaps, and boundaries and dirt, and can spread aside to make room. A co-reactant can also change it, as by hydrolysing a silane's remaining ligands. So these numbers don't say whether a real film grows. No barrier in a layer has been checked against a measurement.", "Forty cases on layers were searched again, from another seed and with twice the effort. In r²SCAN+rVV10, 76 bound states moved by 0.06 eV on average (5% of the binding), and three were lower by 0.2 to 0.9 eV. 126 reactions' tops moved by 0.15 eV (13% of their mean distance from the gas's level): 12 were lower by 0.2 to 1.3 eV, and 14 higher by 0.2 to 1.0. So the fastest rate at 250 °C moved over a hundredfold on 17 of 75 faces. Both searches share their potentials and their rules for sites, and can miss the same path.", "Outside the rates, energies are electronic ones, extrapolated to no smearing, with no zero-point, thermal or entropy terms and no spin–orbit coupling. They hold for this slab and coverage, and the slab's size wasn't varied for this case.", "These are calculated steps on ideal slabs, and no forecast of whether or where a film grows, even where the methods agree. A rule that we built on such steps called 22 of 50 published cases of selective deposition rightly (44%), where always saying “no selectivity” gets 25."], "doubts": ["Some of these results are doubtful; see the notes after them."], "on_the_full_layer": {"the_layer_alone": {"room_above_the_roomiest_site_Å": 2.7, "moments_muB": {"cell": 6.99}, "work_function_eV": 3.72, "cell's_moment_by_method_muB": {"r²SCAN+rVV10": 7.0, "rev-vdW-DF2": 0.0, "optB88-vdW": 0.0}, "dipole_e_Å": 0.83}, "binding": {"value": {"quantity": "adsorption energy of the whole precursor, which is negative where it binds", "eV": {"r²SCAN+rVV10": -1.12, "optB88-vdW": -1.33, "rev-vdW-DF2": -0.95}, "agreement": "The slab's 3 methods with dispersion agree on the sign, and span 0.38 eV, or 34% of r²SCAN+rVV10's value."}, "held_by": "no bond or hydrogen bond, going by distances", "shortest_distances_Å": {"its H to an inhibitor's H": 1.98}, "height_of_its_Hf_above_the_undisturbed_layer's_highest_heavy_atom_Å": 0.8, "bader_charge_of_the_bound_molecule_e": 0.0, "notes": ["In optB88-vdW the atoms' moments differ much from r²SCAN+rVV10's in the bound precursor and the layer alone.", "In rev-vdW-DF2 the atoms' moments differ much from r²SCAN+rVV10's in the bound precursor and the layer alone."]}, "reactions": [{"sort": "scission of one of its C–H bonds", "equation": "Hf(NMe₂)₄ → C₈H₂₃HfN₄* + H*, by C–H scission", "outcome": "DFT converged a saddle, which in the learned potential leads from the whole precursor to the products. On the way in between the inhibitors, the potential found no hump that lay above both its own top of the reaction and a level 1.1 eV under the gas.", "doubts": ["Some of these results are doubtful; see the notes after them."], "values": [{"quantity": "energy of the saddle, from the layer and the gas apart", "eV": {"r²SCAN+rVV10": -0.04, "optB88-vdW": -0.16, "rev-vdW-DF2": 0.19}, "agreement": "The slab's 3 methods with dispersion disagree on the sign, and span 0.35 eV, about a value near zero."}, {"quantity": "barrier, from the bound precursor to the saddle", "eV": {"r²SCAN+rVV10": 1.08, "optB88-vdW": 1.17, "rev-vdW-DF2": 1.14}, "agreement": "The slab's 3 methods with dispersion span 0.09 eV, or 8% of r²SCAN+rVV10's value."}, {"quantity": "that top less the same reaction's on the clean face, each from its own reactants apart, in its own cell and at its own best site, which needn't be the same one", "eV": {"r²SCAN+rVV10": 3.6, "optB88-vdW": 2.64, "rev-vdW-DF2": 3.04}, "agreement": "The slab's 3 methods with dispersion agree on the sign, and span 0.96 eV, or 27% of r²SCAN+rVV10's value."}, {"quantity": "reaction energy with all the products on the surface, from the layer and the gas apart", "eV": {"r²SCAN+rVV10": -0.25, "optB88-vdW": -0.36, "rev-vdW-DF2": -0.07}, "agreement": "The slab's 3 methods with dispersion agree on the sign, and span 0.29 eV, or 116% of r²SCAN+rVV10's value."}], "notes": ["In optB88-vdW the atoms' moments differ much from r²SCAN+rVV10's in the reaction's top, the products on the surface and the layer alone.", "In rev-vdW-DF2 the atoms' moments differ much from r²SCAN+rVV10's in the reaction's top, the products on the surface and the layer alone."], "states": [{"state": "the reaction's top", "energy_eV": -0.04, "lengths_Å": {"C114–H117": 2.05, "H117–Rh64": 1.63, "C114–Rh64": 3.61}, "height_of_its_Hf_above_the_undisturbed_layer's_highest_heavy_atom_Å": -0.1, "bonded_neighbours_Å": {"Rh64": "H117 1.63, 9 Rh at 2.63 to 2.85", "C114": "H119 1.08, H118 1.09, N115 1.31", "H117": "Rh64 1.63"}, "bader_charges_e": {"Rh64": -0.01, "C114": 0.62, "H117": -0.16}, "moments_muB": {"cell": 7.11, "Rh64": -0.09, "C114": -0.01, "H117": 0.0}, "work_function_eV": 2.53, "dipole_e_Å": 1.48}, {"state": "the products on the surface", "energy_eV": -0.25, "lengths_Å": {"C114–H117": 3.61, "H117–Rh64": 1.82, "C114–Rh64": 4.49}, "height_of_its_Hf_above_the_undisturbed_layer's_highest_heavy_atom_Å": 1.0, "bonded_neighbours_Å": {"Rh64": "H117 1.82, 9 Rh at 2.63 to 2.81", "C114": "H118 1.08, H119 1.09, N115 1.31", "H117": "Rh59 1.80, Rh64 1.82, Rh60 1.87"}, "bader_charges_e": {"Rh64": 0.01, "C114": 0.56, "H117": -0.2}, "moments_muB": {"cell": 6.77, "Rh64": -0.17, "C114": -0.23, "H117": 0.0}, "work_function_eV": 2.35, "dipole_e_Å": 1.58}], "notes_on_the_results": {"doubts": ["Its product has a HfC₈H₂₃N₄ with no bond to the face or the layer. Whether that would stay wasn't calculated."]}}, {"sort": "scission of its Hf–NMe₂ bond", "equation": "Hf(NMe₂)₄ → Hf(NMe₂)₃* + NMe₂*", "outcome": "DFT converged a saddle.", "doubts": ["Some of these results are doubtful; see the notes after them."], "values": [{"quantity": "energy of the saddle, from the layer and the gas apart", "eV": {"r²SCAN+rVV10": 0.43, "optB88-vdW": 0.3, "rev-vdW-DF2": 0.72}, "agreement": "The slab's 3 methods with dispersion agree on the sign, and span 0.42 eV, or 98% of r²SCAN+rVV10's value."}, {"quantity": "barrier, from the bound precursor to the saddle", "eV": {"r²SCAN+rVV10": 1.55, "optB88-vdW": 1.63, "rev-vdW-DF2": 1.67}, "agreement": "The slab's 3 methods with dispersion span 0.12 eV, or 8% of r²SCAN+rVV10's value."}, {"quantity": "that top less the same reaction's on the clean face, each from its own reactants apart, in its own cell and at its own best site, which needn't be the same one", "eV": {"r²SCAN+rVV10": 3.67, "optB88-vdW": 2.84, "rev-vdW-DF2": 3.22}, "agreement": "The slab's 3 methods with dispersion agree on the sign, and span 0.83 eV, or 23% of r²SCAN+rVV10's value."}, {"quantity": "reaction energy with all the products on the surface, from the layer and the gas apart", "eV": {"r²SCAN+rVV10": -0.45, "optB88-vdW": -0.57, "rev-vdW-DF2": -0.19}, "agreement": "The slab's 3 methods with dispersion agree on the sign, and span 0.38 eV, or 84% of r²SCAN+rVV10's value."}], "notes": ["In optB88-vdW the atoms' moments differ much from r²SCAN+rVV10's in the reaction's top, the products on the surface and the layer alone.", "In rev-vdW-DF2 the atoms' moments differ much from r²SCAN+rVV10's in the reaction's top, the products on the surface and the layer alone."], "states": [{"state": "the reaction's top", "energy_eV": 0.43, "lengths_Å": {"Hf104–N106": 3.93, "Hf104–Rh64": 5.23, "N106–Rh59": 2.89}, "height_of_its_Hf_above_the_undisturbed_layer's_highest_heavy_atom_Å": -0.3, "bonded_neighbours_Å": {"Rh59": "9 Rh at 2.59 to 2.77", "Rh64": "N106 2.02, 9 Rh at 2.63 to 2.83", "Hf104": "N133 2.02, N124 2.03, N115 2.03, N65 2.13", "N106": "C107 1.44, C105 1.45, Rh64 2.02"}, "bader_charges_e": {"Rh59": 0.03, "Rh64": 0.22, "Hf104": 2.42, "N106": -1.01}, "moments_muB": {"cell": 7.25, "Rh59": -0.26, "Rh64": -0.12, "Hf104": 0.0, "N106": -0.03}, "work_function_eV": 3.19, "dipole_e_Å": 1.12}, {"state": "the products on the surface", "energy_eV": -0.45, "lengths_Å": {"Hf104–N106": 4.38, "Hf104–Rh64": 5.53, "N106–Rh59": 2.08}, "height_of_its_Hf_above_the_undisturbed_layer's_highest_heavy_atom_Å": 0.0, "bonded_neighbours_Å": {"Rh59": "N106 2.08, N91 2.16, 9 Rh at 2.64 to 3.00", "Rh64": "N106 2.08, 9 Rh at 2.65 to 2.73", "Hf104": "N133 2.01, N124 2.03, N115 2.03, N65 2.11", "N106": "C105 1.44, C107 1.45, Rh64 2.08, Rh59 2.08"}, "bader_charges_e": {"Rh59": 0.3, "Rh64": 0.14, "Hf104": 2.4, "N106": -0.99}, "moments_muB": {"cell": 7.27, "Rh59": -0.06, "Rh64": -0.06, "Hf104": 0.0, "N106": 0.0}, "work_function_eV": 2.74, "dipole_e_Å": 1.37}], "notes_on_the_results": {"doubts": ["Its saddle wasn't followed down to the reactants and the products.", "The search moved inhibitors by up to 1.6 Å across the face, and the energies include that. No barrier to those moves was calculated, so the layer may block more than this shows."]}}, {"sort": "an attack at the inhibitor's own N–H", "equation": "[C₆H₅N]H* + Hf(NMe₂)₄ → [C₆H₅N]Hf(NMe₂)₃* + HNMe₂", "outcome": "DFT converged a saddle, which in the learned potential leads from the whole precursor to the products. On the way in between the inhibitors, the potential found no hump that lay above both its own top of the reaction and a level 1.1 eV under the gas.", "values": [{"quantity": "energy of the saddle, from the layer and the gas apart", "eV": {"r²SCAN+rVV10": -0.25, "optB88-vdW": -0.63, "rev-vdW-DF2": -0.2}, "agreement": "The slab's 3 methods with dispersion agree on the sign, and span 0.43 eV, or 172% of r²SCAN+rVV10's value."}, {"quantity": "barrier, from the bound precursor to the saddle", "eV": {"r²SCAN+rVV10": 0.86, "optB88-vdW": 0.7, "rev-vdW-DF2": 0.75}, "agreement": "The slab's 3 methods with dispersion span 0.16 eV, or 19% of r²SCAN+rVV10's value."}, {"quantity": "reaction energy with all the products on the surface, from the layer and the gas apart", "eV": {"r²SCAN+rVV10": -1.01, "optB88-vdW": -1.36, "rev-vdW-DF2": -0.88}, "agreement": "The slab's 3 methods with dispersion agree on the sign, and span 0.48 eV, or 48% of r²SCAN+rVV10's value."}, {"quantity": "reaction energy with its last product in the gas, from the layer and the gas apart", "eV": {"r²SCAN+rVV10": -0.29, "optB88-vdW": -0.63, "rev-vdW-DF2": -0.28}, "agreement": "The slab's 3 methods with dispersion agree on the sign, and span 0.35 eV, or 121% of r²SCAN+rVV10's value."}], "notes": ["In optB88-vdW the atoms' moments differ much from r²SCAN+rVV10's in the reaction's top, the products on the surface, the surface without what leaves and the layer alone.", "In rev-vdW-DF2 the atoms' moments differ much from r²SCAN+rVV10's in the reaction's top, the products on the surface, the surface without what leaves and the layer alone."], "states": [{"state": "the reaction's top", "energy_eV": -0.25, "lengths_Å": {"H72–N106": 1.32, "Hf104–N65": 2.28, "N65–H72": 1.29, "Hf104–N106": 2.27}, "height_of_its_Hf_above_the_undisturbed_layer's_highest_heavy_atom_Å": 0.4, "bonded_neighbours_Å": {"N65": "H72 1.29, C66 1.29, Hf104 2.28", "H72": "N65 1.29, N106 1.32, Hf104 2.29", "Hf104": "N133 2.04, N124 2.06, N115 2.06, N106 2.27, N65 2.28, H72 2.29", "N106": "H72 1.32, C105 1.45, C107 1.45, Hf104 2.27"}, "bader_charges_e": {"N65": -1.45, "H72": 0.46, "Hf104": 2.47, "N106": -1.21}, "moments_muB": {"cell": 6.73, "N65": 0.0, "H72": 0.0, "Hf104": 0.0, "N106": 0.0}, "work_function_eV": 4.05, "dipole_e_Å": 0.65}, {"state": "the products on the surface", "energy_eV": -1.01, "lengths_Å": {"H72–N106": 1.02, "Hf104–N65": 2.03, "N65–H72": 3.1, "Hf104–N106": 2.45}, "height_of_its_Hf_above_the_undisturbed_layer's_highest_heavy_atom_Å": 0.1, "bonded_neighbours_Å": {"N65": "C66 1.29, Hf104 2.03", "H72": "N106 1.02", "Hf104": "N65 2.03, N133 2.07, N124 2.07, N115 2.10, N106 2.45", "N106": "H72 1.02, C107 1.47, C105 1.47, Hf104 2.45"}, "bader_charges_e": {"N65": -1.48, "H72": 0.37, "Hf104": 2.45, "N106": -1.09}, "moments_muB": {"cell": 6.73, "N65": 0.0, "H72": 0.0, "Hf104": 0.0, "N106": 0.0}, "work_function_eV": 3.69, "dipole_e_Å": 0.84}, {"state": "the surface without what leaves", "energy_eV": -0.29, "lengths_Å": {"Hf104–N65": 2.02}, "height_of_its_Hf_above_the_undisturbed_layer's_highest_heavy_atom_Å": -0.2, "bonded_neighbours_Å": {"N65": "C66 1.28, Hf104 2.02", "Hf104": "N65 2.02, N115 2.03, N124 2.04, N133 2.05"}, "bader_charges_e": {"N65": -1.47, "Hf104": 2.4}, "moments_muB": {"cell": 6.74, "N65": 0.0, "Hf104": 0.0}, "work_function_eV": 3.88, "dipole_e_Å": 0.74}], "positions_Å": {"the reaction's top": "N65 1.04 6.26 16.16; C66 1.53 5.56 15.20; H72 1.95 6.81 16.90; Hf104 0.61 5.60 18.31; C105 3.79 6.09 17.90; N106 2.53 6.79 18.07; C107 2.73 8.12 18.63; H108 4.50 6.67 17.30; H109 4.28 5.87 18.86; H110 3.62 5.13 17.40; H111 3.24 8.10 19.60; H112 1.77 8.62 18.77; H113 3.34 8.75 17.96; C114 0.99 2.54 18.09; N115 0.13 3.66 17.79; C116 -1.13 3.23 17.24; H117 1.25 1.97 17.18; H118 1.92 2.87 18.55; H119 0.51 1.83 18.78; H120 -1.78 4.07 17.00; H121 -1.68 2.58 17.94; H122 -1.00 2.64 16.31; C123 2.40 5.52 21.03; N124 1.28 5.15 20.20; C125 0.38 4.30 20.96; H126 3.07 6.19 20.51; H127 2.98 4.64 21.35; H128 2.07 6.02 21.95; H129 -0.50 4.03 20.36; H130 0.86 3.36 21.27; H131 0.02 4.80 21.87; C132 -1.23 7.36 20.10; N133 -1.01 6.73 18.81; C134 -2.19 6.80 17.98; H135 -0.34 7.28 20.72; H136 -1.47 8.43 19.98; H137 -2.08 6.90 20.63; H138 -3.06 6.33 18.47; H139 -2.47 7.84 17.75; H140 -2.03 6.29 17.03"}}], "rates": {"celsius": [150, 250, 350], "gas_pressure_Pa": 10, "log10_collisions_with_a_site_per_second": [4.1, 4.1, 4.0], "the_whole_molecule": {"vibrations": "estimated", "entropy_of_adsorption_J_per_mol_K_at_250_C_and_1_bar": -215, "desorption": {"log10_prefactor_per_second_at_250_C": 19.1, "arrhenius_activation_energy_eV_at_250_C": {"r²SCAN+rVV10": 1.0, "rev-vdW-DF2": 0.84, "optB88-vdW": 1.22}, "log10_rate_constant_per_second": {"r²SCAN+rVV10": [7.1, 9.4, 11.0], "rev-vdW-DF2": [9.1, 11.0, 12.3], "optB88-vdW": [4.6, 7.4, 9.2], "spread": [4.5, 3.6, 3.1]}}, "log10_share_of_sites_taken_if_it_did_not_react": {"r²SCAN+rVV10": [-3.0, -5.3, -6.9], "rev-vdW-DF2": [-4.9, -6.9, -8.2], "optB88-vdW": [-0.6, -3.3, -5.2], "spread": [4.3, 3.6, 3.0]}}, "reactions": [{"equation": "Hf(NMe₂)₄ → C₈H₂₃HfN₄* + H*, by C–H scission", "note": "By r²SCAN+rVV10 at 150 °C its H could return within a second, so its rate holds only if that H is carried off.", "vibrations": "estimated", "over_its_transition_state_from_the_bound_molecule": {"log10_prefactor_per_second_at_250_C": 10.8, "log10_rate_constant_per_second": {"r²SCAN+rVV10": [0.0, 2.1, 3.5], "rev-vdW-DF2": [-0.7, 1.5, 3.0], "optB88-vdW": [-1.1, 1.2, 2.8], "spread": [1.1, 0.9, 0.7]}}, "log10_rate_per_site_per_second_if_it_were_the_only_reaction": {"r²SCAN+rVV10": [-2.9, -3.2, -3.4], "rev-vdW-DF2": [-5.6, -5.4, -5.2], "optB88-vdW": [-1.6, -2.1, -2.4], "spread": [4.0, 3.3, 2.8]}}, {"equation": "Hf(NMe₂)₄ → Hf(NMe₂)₃* + NMe₂*", "note": "By r²SCAN+rVV10 at 150 °C its product mostly falls back, so its rate rests on the assumed further step, and would be higher if that is quicker.", "vibrations": "estimated", "over_its_transition_state_from_the_bound_molecule": {"log10_prefactor_per_second_at_250_C": 10.0, "log10_rate_constant_per_second": {"r²SCAN+rVV10": [-7.4, -4.0, -1.8], "rev-vdW-DF2": [-8.8, -5.2, -2.8], "optB88-vdW": [-8.3, -4.8, -2.4], "spread": [1.4, 1.2, 1.0]}}, "log10_rate_per_site_per_second_if_it_were_the_only_reaction": {"r²SCAN+rVV10": [-12.0, -13.1, -13.9], "rev-vdW-DF2": [-15.1, -15.6, -16.0], "optB88-vdW": [-10.7, -12.0, -12.9], "spread": [4.4, 3.6, 3.1]}}, {"equation": "[C₆H₅N]H* + Hf(NMe₂)₄ → [C₆H₅N]Hf(NMe₂)₃* + HNMe₂, where the inhibitor's group is in square brackets", "vibrations": "estimated", "over_its_transition_state_from_the_bound_molecule": {"log10_prefactor_per_second_at_250_C": 11.0, "arrhenius_activation_energy_eV_at_250_C": {"r²SCAN+rVV10": 0.71, "rev-vdW-DF2": 0.59, "optB88-vdW": 0.55}, "log10_rate_constant_per_second": {"r²SCAN+rVV10": [2.6, 4.2, 5.3], "rev-vdW-DF2": [4.0, 5.3, 6.2], "optB88-vdW": [4.5, 5.8, 6.6], "spread": [1.9, 1.6, 1.3]}}, "log10_reverse_rate_constant_per_second": {"r²SCAN+rVV10": [6.1, 7.5, 8.5], "rev-vdW-DF2": [7.0, 8.3, 9.2], "optB88-vdW": [6.3, 7.7, 8.7], "spread": [0.9, 0.8, 0.7]}, "desorption_of_its_by_product": {"log10_prefactor_per_second_at_250_C": 18.6, "arrhenius_activation_energy_eV_at_250_C": {"r²SCAN+rVV10": 0.6, "optB88-vdW": 0.61}, "log10_rate_constant_per_second": {"r²SCAN+rVV10": [11.4, 12.8, "at once"], "rev-vdW-DF2": [12.9, "at once", "at once"], "optB88-vdW": [11.3, 12.7, "at once"], "spread": [1.6, null, null]}}, "log10_chance_that_a_colliding_molecule_reacts_before_it_leaves": {"r²SCAN+rVV10": [-4.5, -5.2, -5.6], "rev-vdW-DF2": [-5.1, -5.7, -6.1], "optB88-vdW": [-0.3, -1.6, -2.6], "spread": [4.8, 4.1, 3.5]}, "log10_rate_per_site_per_second_if_it_were_the_only_reaction": {"r²SCAN+rVV10": [-0.3, -1.1, -1.6], "rev-vdW-DF2": [-1.0, -1.6, -2.0], "optB88-vdW": [3.7, 2.5, 1.4], "spread": [4.7, 4.1, 3.4]}}]}}, "on_the_layer_with_one_molecule_missing": {"the_layer_alone": {"room_above_the_roomiest_site_Å": 3.3, "moments_muB": {"cell": 6.11}, "work_function_eV": 3.94, "cell's_moment_by_method_muB": {"r²SCAN+rVV10": 6.1, "rev-vdW-DF2": 0.0, "optB88-vdW": 0.0}, "dipole_e_Å": 0.71}, "binding": {"value": {"quantity": "adsorption energy of the whole precursor, which is negative where it binds", "eV": {"r²SCAN+rVV10": -1.44, "optB88-vdW": -1.47, "rev-vdW-DF2": -1.13}, "agreement": "The slab's 3 methods with dispersion agree on the sign, and span 0.34 eV, or 24% of r²SCAN+rVV10's value."}, "held_by": "bonding of its Hf to an inhibitor's N", "shortest_distances_Å": {"its Hf to an inhibitor's N": 2.54}, "height_of_its_Hf_above_the_undisturbed_layer's_highest_heavy_atom_Å": 2.4, "bader_charge_of_the_bound_molecule_e": 0.13, "notes": ["In optB88-vdW the atoms' moments differ much from r²SCAN+rVV10's in the bound precursor and the layer alone.", "In rev-vdW-DF2 the atoms' moments differ much from r²SCAN+rVV10's in the bound precursor and the layer alone."]}, "reactions": [{"sort": "scission of one of its C–H bonds", "equation": "Hf(NMe₂)₄ → C₈H₂₃HfN₄* + H*, by C–H scission", "outcome": "DFT converged a saddle, which in the learned potential leads from the whole precursor to the products. On the way in between the inhibitors, the potential found no hump that lay above both its own top of the reaction and a level 1.1 eV under the gas.", "values": [{"quantity": "energy of the saddle, from the layer and the gas apart", "eV": {"r²SCAN+rVV10": -1.14, "optB88-vdW": -1.07, "rev-vdW-DF2": -0.81}, "agreement": "The slab's 3 methods with dispersion agree on the sign, and span 0.33 eV, or 29% of r²SCAN+rVV10's value."}, {"quantity": "barrier, from the bound precursor to the saddle", "eV": {"r²SCAN+rVV10": 0.3, "optB88-vdW": 0.4, "rev-vdW-DF2": 0.33}, "agreement": "The slab's 3 methods with dispersion span 0.10 eV, or 33% of r²SCAN+rVV10's value."}, {"quantity": "that top less the same reaction's on the clean face, each from its own reactants apart, in its own cell and at its own best site, which needn't be the same one", "eV": {"r²SCAN+rVV10": 2.49, "optB88-vdW": 1.73, "rev-vdW-DF2": 2.04}, "agreement": "The slab's 3 methods with dispersion agree on the sign, and span 0.76 eV, or 31% of r²SCAN+rVV10's value."}, {"quantity": "reaction energy with all the products on the surface, from the layer and the gas apart", "eV": {"r²SCAN+rVV10": -1.77, "optB88-vdW": -1.63, "rev-vdW-DF2": -1.36}, "agreement": "The slab's 3 methods with dispersion agree on the sign, and span 0.41 eV, or 23% of r²SCAN+rVV10's value."}], "notes": ["In optB88-vdW the atoms' moments differ much from r²SCAN+rVV10's in the reaction's top, the products on the surface and the layer alone.", "In rev-vdW-DF2 the atoms' moments differ much from r²SCAN+rVV10's in the reaction's top, the products on the surface and the layer alone."], "states": [{"state": "the reaction's top", "energy_eV": -1.14, "lengths_Å": {"C92–H95": 1.53, "H95–Rh59": 1.67, "C92–Rh59": 2.48}, "height_of_its_Hf_above_the_undisturbed_layer's_highest_heavy_atom_Å": 2.2, "bonded_neighbours_Å": {"Rh59": "H95 1.67, C92 2.48, 9 Rh at 2.64 to 2.73", "C92": "H97 1.09, H96 1.10, N93 1.37, Rh59 2.48", "H95": "Rh59 1.67"}, "bader_charges_e": {"Rh59": 0.03, "C92": 0.4, "H95": -0.04}, "moments_muB": {"cell": 6.94, "Rh59": -0.11, "C92": 0.0, "H95": 0.0}, "work_function_eV": 3.78, "dipole_e_Å": 0.79}, {"state": "the products on the surface", "energy_eV": -1.77, "lengths_Å": {"C92–H95": 3.15, "H95–Rh59": 3.08, "C92–Rh59": 2.14}, "height_of_its_Hf_above_the_undisturbed_layer's_highest_heavy_atom_Å": 2.1, "bonded_neighbours_Å": {"Rh59": "C92 2.14, 9 Rh at 2.65 to 2.82", "C92": "H97 1.10, H96 1.10, N93 1.39, Rh59 2.14", "H95": "Rh60 1.80, Rh56 1.80, Rh55 1.83"}, "bader_charges_e": {"Rh59": 0.07, "C92": 0.35, "H95": -0.18}, "moments_muB": {"cell": 6.95, "Rh59": -0.13, "C92": 0.0, "H95": 0.0}, "work_function_eV": 3.9, "dipole_e_Å": 0.73}], "positions_Å": {"the reaction's top": "Rh59 8.02 1.57 12.60; N78 10.09 -0.43 14.68; Hf91 9.17 -0.11 16.92; C92 7.78 1.82 15.05; N93 7.53 0.73 15.85; C94 6.12 0.54 16.11; H95 6.89 1.59 13.82; H96 7.18 2.71 15.24; H97 8.83 2.08 14.91; H98 5.67 1.43 16.59; H99 5.95 -0.32 16.76; H100 5.60 0.39 15.15; C101 10.55 2.47 17.67; N102 10.81 1.13 17.16; C103 12.14 0.71 17.55; H104 11.29 3.19 17.30; H105 9.57 2.83 17.34; H106 10.57 2.51 18.77; H107 12.37 -0.29 17.18; H108 12.27 0.70 18.65; H109 12.92 1.39 17.15; C110 7.42 1.66 18.85; N111 8.17 0.44 18.65; C112 8.24 -0.28 19.91; H113 7.36 2.24 17.93; H114 7.88 2.30 19.62; H115 6.39 1.45 19.18; H116 8.87 -1.17 19.82; H117 8.67 0.35 20.71; H118 7.25 -0.60 20.26; C119 8.16 -2.86 17.78; N120 9.33 -2.07 17.47; C121 10.54 -2.75 17.88; H122 7.24 -2.34 17.46; H123 8.18 -3.83 17.27; H124 8.07 -3.05 18.86; H125 11.43 -2.17 17.63; H126 10.56 -2.92 18.97; H127 10.65 -3.73 17.40"}}], "not_searched": ["No further reaction was searched, since in the learned potential the precursor reacts freely with the face itself."], "rates": {"celsius": [150, 250, 350], "gas_pressure_Pa": 10, "log10_collisions_with_a_site_per_second": [4.1, 4.1, 4.0], "the_whole_molecule": {"vibrations": "estimated", "entropy_of_adsorption_J_per_mol_K_at_250_C_and_1_bar": -265, "desorption": {"log10_prefactor_per_second_at_250_C": 21.7, "arrhenius_activation_energy_eV_at_250_C": {"r²SCAN+rVV10": 1.44, "rev-vdW-DF2": 1.14, "optB88-vdW": 1.47}, "log10_rate_constant_per_second": {"r²SCAN+rVV10": [4.5, 7.8, 10.0], "rev-vdW-DF2": [8.2, 10.8, 12.5], "optB88-vdW": [4.1, 7.5, 9.8], "spread": [4.1, 3.3, 2.7]}}, "log10_share_of_sites_taken_if_it_did_not_react": {"r²SCAN+rVV10": [-0.5, -3.7, -6.0], "rev-vdW-DF2": [-4.0, -6.7, -8.5], "optB88-vdW": [-0.3, -3.4, -5.7], "spread": [3.7, 3.3, 2.8]}}, "reactions": [{"equation": "Hf(NMe₂)₄ → C₈H₂₃HfN₄* + H*, by C–H scission", "note": "By r²SCAN+rVV10 at 250 °C its H could return within a second, so its rate holds only if that H is carried off.", "vibrations": "estimated", "over_its_transition_state_from_the_bound_molecule": {"log10_prefactor_per_second_at_250_C": 12.8, "arrhenius_activation_energy_eV_at_250_C": {"r²SCAN+rVV10": 0.25, "rev-vdW-DF2": 0.28, "optB88-vdW": 0.36}, "log10_rate_constant_per_second": {"r²SCAN+rVV10": [9.8, 10.4, 10.8], "rev-vdW-DF2": [9.4, 10.1, 10.5], "optB88-vdW": [8.6, 9.4, 9.9], "spread": [1.2, 1.0, 0.9]}}, "log10_reverse_rate_constant_per_second": {"r²SCAN+rVV10": [5.2, 6.7, 7.8], "rev-vdW-DF2": [6.0, 7.4, 8.3], "optB88-vdW": [6.0, 7.3, 8.3], "spread": [0.8, 0.7, 0.5]}, "log10_chance_that_a_colliding_molecule_reacts_before_it_leaves": {"r²SCAN+rVV10": [0.0, 0.0, -0.1], "rev-vdW-DF2": [0.0, -0.8, -2.0], "optB88-vdW": [0.0, 0.0, -0.2], "spread": [0.0, 0.8, 1.9]}, "log10_rate_per_site_per_second": {"r²SCAN+rVV10": [4.1, 4.1, 4.0], "rev-vdW-DF2": [4.1, 3.3, 2.0], "optB88-vdW": [4.1, 4.1, 3.8], "spread": [0.0, 0.8, 2.0]}}]}}, "notes_on_the_results": {"doubts": ["In r²SCAN+rVV10 this slab is slightly lower with weak magnetic moments, which are probably an artefact of the functional."]}, "run_times": ["annealing of the layer with the learned potential PET-MAD and D3(BJ), 2 runs (90 to 103 atoms): 322 to 339 s each on 16 vCPUs (AMD EPYC).", "search for the precursor's poses on the layer with the learned potential PET-MAD and D3(BJ), 2 runs (127 to 140 atoms): 809 to 1,080 s each on 16 vCPUs (AMD EPYC).", "search for the precursor's reaction in the layer with the learned potential PET-MAD and D3(BJ), 4 runs (127 to 140 atoms): 1,695 to 3,161 s each on 16 vCPUs (Intel Xeon).", "r²SCAN+rVV10 relaxation of a molecule in the DFT code, with the learned potential PET-MAD choosing the steps (37 atoms): 169 s on 16 vCPUs (AMD EPYC).", "r²SCAN+rVV10 single point of a molecule in the DFT code, with a search for lower electronic states (37 atoms): 47 s on 16 vCPUs (AMD EPYC).", "r²SCAN+rVV10 relaxation, with the learned potential PET-MAD choosing the steps, 17 runs (90 to 140 atoms): 340 to 3,247 s each on 16 vCPUs (AMD EPYC, Intel Xeon).", "anneals by molecular dynamics, and relaxations with a learned potential, and not DFT, 9 runs (127 to 140 atoms): 46 to 205 s each on one shared H100.", "r²SCAN+rVV10 single point, with a search for lower electronic states, 13 runs (90 to 140 atoms): 375 to 2,753 s each on 16 vCPUs (AMD EPYC, Intel Xeon).", "r²SCAN+rVV10 search for a saddle in the DFT code, with the learned potential PET-MAD choosing the steps, 7 runs (127 to 140 atoms): 724 to 2,590 s each on 16 vCPUs (AMD EPYC, Intel Xeon).", "r²SCAN+rVV10 relaxation of a molecule in the DFT code, with the learned potential PET-MAD choosing the steps (10 atoms): 28 s on 8 vCPUs (AMD EPYC).", "r²SCAN+rVV10 single point of a molecule in the DFT code, with a search for lower electronic states (10 atoms): 24 s on 8 vCPUs (AMD EPYC).", "rev-vdW-DF2 single point, with a search for lower electronic states, 13 runs (90 to 140 atoms): 170 to 1,158 s each on 16 vCPUs (AMD EPYC, Intel Xeon).", "optB88-vdW single point, with a search for lower electronic states, 13 runs (90 to 140 atoms): 206 to 637 s each on 16 vCPUs (AMD EPYC, Intel Xeon).", "rev-vdW-DF2 single point of a molecule in the DFT code, with a search for lower electronic states (37 atoms): 23 s on 16 vCPUs (AMD EPYC).", "optB88-vdW single point of a molecule in the DFT code, with a search for lower electronic states (37 atoms): 24 s on 16 vCPUs (AMD EPYC).", "rev-vdW-DF2 single point of a molecule in the DFT code, with a search for lower electronic states (10 atoms): 25 s on 8 vCPUs (Intel Xeon).", "optB88-vdW single point of a molecule in the DFT code, with a search for lower electronic states (10 atoms): 25 s on 8 vCPUs (Intel Xeon)."]}